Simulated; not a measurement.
{"formula": "YPd", "space_group": "Pm-3m", "property": "relaxed structure and formation energy", "method": {"name": "r²SCAN", "program": "dft", "known_error": "On alloys and other crystals with few anions or none in our tests, it missed measured formation enthalpies by 0.05 eV per atom and volumes by 1.5% on average. Its competing phases and elements may have used any of our builds. Put on one zero, their energies agreed within 0.13 meV per atom in nine of ten, but about one magnetic run in fifty ended in another state."}, "notes": ["A learned potential took the relaxation's first steps, and DFT finished it. No distortion of lower symmetry was looked for, except any that an order of spins or orbitals brings, so the crystal may be unstable against one.", "The hull is built from a list of measured and predicted phases of these elements, in the same method. Most of those were relaxed by a learned potential and then loosely by DFT, which in a few left the potential's cell as it was.", "In our tests the cohesive energies of 22 transition metals missed by 0.4 eV per atom on average, and a compound carries its elements' errors in proportion.", "The states at the Fermi level are averaged over about 0.1 eV.", "The formation energy is relative to hcp Y (ferromagnetic in r²SCAN, unlike the real metal; the moments lower that metal by about 40 meV per Y atom) and fcc Pd (ferromagnetic in r²SCAN, unlike the real metal; the moments lower that metal by about 10 meV per Pd atom)."], "structure": {"cell": {"a": 3.498}, "sites": [["Y", "1a", 0, 0, 0], ["Pd", "1b", 0.5, 0.5, 0.5]], "relaxed_in": "r²SCAN", "before_relaxation": {"source": "a calculated one from the Alexandria database", "space_group": "Pm-3m", "cell": {"a": 3.519}, "sites": [["Y", "1a", 0, 0, 0], ["Pd", "1b", 0.5, 0.5, 0.5]]}}, "values": {"formation_energy_eV_per_atom": -0.887, "energy_above_hull_meV_per_atom": 34, "cohesive_energy_eV_per_atom": 5.0, "band_gap_eV": 0.0, "states_at_fermi_level_per_eV_per_atom": 0.56, "unenhanced_sommerfeld_coefficient_mJ_per_K2_per_mol_of_atoms": 1.33, "density_g_per_cm3": 7.58, "volume_Å3_per_atom": 21.4, "magnetic_order": "none", "dimensions_of_bonding": 3, "is_polar": false, "nearest_neighbours_Å": {"Y–Pd": 3.03}, "neighbours": {"Y": "8 Pd at 3.03 Å and 6 Y at 3.50 Å", "Pd": "8 Y at 3.03 Å and 6 Pd at 3.50 Å"}, "lowest_mixture_of_other_formulas": [{"formula": "Y5Pd4", "space_group": "Pnma", "share_of_atoms": 0.562, "formation_energy_eV_per_atom": -0.802, "structure_is_by_analogy": true}, {"formula": "Y3Pd4", "space_group": "R-3", "share_of_atoms": 0.438, "formation_energy_eV_per_atom": -0.933, "structure_is_from": "the Materials Project"}], "energy_above_that_mixture_meV_per_atom": -28}, "measured": ["Measured on YPd (phase not stated): formation enthalpy -190 kJ/mol (298 K, high temperature calorimetry).", "Measured on YPd (phase not stated): formation enthalpy -190 kJ/mol, or -0.984 eV/atom (298 K, high temperature calorimetry)."], "notes_on_the_results": {"notes": ["The crystal lies 34 meV per atom above another structure of this formula, one from the Materials Project in space group Cmcm. That structure has a formation energy of −0.921 eV per atom and 22.3 Å³ per atom, and is listed with 4 atoms in its primitive cell. On its own mesh of k-points, that structure's gap is zero in r²SCAN. The Materials Project or the COD lists a sample in that space group.", "The relaxed crystal is itself among the listed phases, one built by analogy with a form of DyPd.", "No lower state came from starting with parallel spins."]}, "run_times": {"relaxation_and_ground_state": ["The learned potential PET-MAD, first guess at the structure, which DFT may not use (2 atoms): 13 s on 4 vCPUs (AMD EPYC).", "r²SCAN single point, 4 runs (2 atoms): from 5 s (1,372 k-points, light settings) to 7 s (1,372 k-points, spin-polarised, light settings) on 4 vCPUs (Intel Xeon), summing to 25 s.", "r²SCAN relaxation, 2 runs (2 atoms, 4 steps): 6 s (2,000 k-points) and 13 s (5,324 k-points) on 4 vCPUs (Intel Xeon).", "r²SCAN single point with band energies (2 atoms, 11×11×11 k-mesh, bands at 176 k-points): 6 s on 4 vCPUs (Intel Xeon).", "Together these used 4.2 vCPU-minutes."]}}